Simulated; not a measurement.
{"formula": "Ir2Zn2Ga", "space_group": "P4/mbm", "property": "relaxed structure and formation energy", "method": {"name": "r²SCAN", "program": "our DFT code", "known_error": "On alloys and other crystals with few anions or none in our tests, it missed measured formation enthalpies by 0.05 eV per atom and volumes by 1.5% on average. Its competing phases and elements may have used any of our builds. Put on one zero, their energies agreed within 0.13 meV per atom in nine of ten, but about one magnetic run in fifty ended in another state."}, "notes": ["A learned potential took the relaxation's first steps, and DFT finished it. No distortion of lower symmetry was looked for, except any that an order of spins or orbitals brings, so the crystal may be unstable against one.", "The values with spin–orbit coupling rest on a further run, with no atom moved. All the others leave it out. In our tests on six compounds, our DFT code and VASP differed by 0.01 eV per atom on average in the coupling's effect on the formation energy.", "The hull is built from a list of measured and predicted phases of these elements, in the same method. Most of those were relaxed by a learned potential and then loosely by DFT, which in a few left the potential's cell as it was.", "In our tests the cohesive energies of 22 transition metals missed by 0.4 eV per atom on average, and a compound carries its elements' errors in proportion.", "The states at the Fermi level are averaged over about 0.1 eV.", "The formation energy is relative to fcc Ir, hcp Zn and α-Ga.", "Our list of phases has no other structure of this formula, so none was compared."], "structure": {"cell": {"a": 6.288, "c": 3.867}, "sites": [["Ir", "4g", 0.1451, 0.6451, 0], ["Zn", "4h", 0.345, 0.845, 0.5], ["Ga", "2a", 0, 0, 0]], "relaxed_in": "r²SCAN", "before_relaxation": {"source": "a calculated one from the Alexandria database", "space_group": "P4/mbm", "cell": {"a": 6.35, "c": 3.92}, "sites": [["Ir", "4g", 0.1444, 0.6444, 0], ["Zn", "4h", 0.344, 0.844, 0.5], ["Ga", "2a", 0, 0, 0]]}}, "values": {"formation_energy_eV_per_atom": -0.286, "energy_above_hull_meV_per_atom": 95, "cohesive_energy_eV_per_atom": 4.29, "band_gap_eV": 0.0, "states_at_fermi_level_per_eV_per_atom": 0.28, "unenhanced_sommerfeld_coefficient_mJ_per_K2_per_mol_of_atoms": 0.66, "density_g_per_cm3": 12.71, "volume_Å3_per_atom": 15.29, "magnetic_order": "none", "formation_energy_with_spin_orbit_eV_per_atom": -0.26, "band_gap_with_spin_orbit_eV": 0.0, "states_at_fermi_level_with_spin_orbit_per_eV_per_atom": 0.31, "dimensions_of_bonding": 3, "is_polar": false, "nearest_neighbours_Å": {"Ir–Ga": 2.41, "Ir–Zn": 2.63}, "neighbours": {"Ir": "2 Ga at 2.41 Å, 1 Ir at 2.58 Å and 6 Zn (2 at 2.63 and 4 at 2.70 Å)", "Zn": "6 Ir (2 at 2.63 and 4 at 2.70 Å), 1 Zn at 2.76 Å and 4 Ga at 3.06 Å", "Ga": "4 Ir at 2.41 Å and 8 Zn at 3.06 Å [distorted cuboctahedron]"}, "shortest_distances_of_other_pairs_Å": {"Ga–Ga": 3.87}, "lowest_mixture_of_other_formulas": [{"formula": "Ir2ZnGa", "space_group": "Fm-3m", "share_of_atoms": 0.421, "formation_energy_eV_per_atom": -0.406, "structure_is_from": "the Materials Project"}, {"formula": "Ir4Zn9", "space_group": "I4/mmm", "share_of_atoms": 0.41, "formation_energy_eV_per_atom": -0.305, "structure_is_from": "our own calculations"}, {"formula": "Ir6ZnGa9", "space_group": "P1", "share_of_atoms": 0.168, "formation_energy_eV_per_atom": -0.505, "structure_is_from": "our own calculations"}], "energy_above_that_mixture_meV_per_atom": 95}, "notes_on_the_results": {"notes": ["No lower state came from starting with parallel spins."]}, "run_times": {"relaxation_and_ground_state": ["The learned potential PET-MAD, first guess at the structure, which DFT may not use (10 atoms): 13 s on 4 vCPUs (AMD EPYC).", "Our DFT code, r²SCAN single point, 5 runs (10 atoms): from 7 s (192 k-points, light settings) to 13 s (576 k-points) on 4 vCPUs (AMD EPYC), summing to 47 s.", "Our DFT code, r²SCAN relaxation (10 atoms, 250 k-points, 6 steps): 15 s on 4 vCPUs (AMD EPYC).", "Our DFT code, r²SCAN relaxation (10 atoms, 576 k-points, 6 steps): 14 s on 16 vCPUs (AMD EPYC).", "Our DFT code, r²SCAN single point with band energies (10 atoms, 300 k-points, bands at 163 k-points): 7 s on 16 vCPUs (AMD EPYC).", "Our DFT code, r²SCAN single point with density of states (10 atoms, 128 k-points, 1,024-point k-mesh for the density of states): 16 s on 4 vCPUs (AMD EPYC).", "Our DFT code, r²SCAN+SOC single point with density of states (10 atoms, 128 k-points, 1,024-point k-mesh for the density of states): 19 s on 16 vCPUs (AMD EPYC).", "Together these used 17 vCPU-minutes."]}}